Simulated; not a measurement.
{"formula": "LiBaAs", "space_group": "P-6m2", "property": "lattice thermal conductivity", "of": {"temperature_K": 300}, "method": {"name": "the phonons' Boltzmann equation with three-phonon, four-phonon and isotope scattering, and wave-like tunnelling between branches, on forces from r²SCAN+rVV10", "program": "The DFT code, phono3py 4.13 and FourPhonon 1.3, with our own scripts for the force constants", "known_error": "In our test of r²SCAN near 300 K on 44 crystals that are bonded in three dimensions, it lay typically 13% above single crystals' measured values and 50% above polycrystals', and one in ten was off by a factor of 2."}, "notes": ["The crystal is taken as perfectly ordered, and any mixing of its elements on one kind of site, as in a solid solution, would usually lower the conductivity, and greatly if their masses differ widely.", "The conductivity is a mean over directions, for the perfect lattice as it is at 0 K, whether or not that survives to this temperature.", "The force constants were fitted to the forces in 96 randomly displaced supercells, with Born charges found by perturbation theory with r²SCAN.", "The strongest bonds set the cubic forces' share, which says little of a loosely held atom.", "The carriers' medians are weighted by the heat that each mode carries, and that of the free path needn't be the product of the other two. These medians follow whichever modes still carry the heat, so more scattering can raise them.", "Branches are counted from the lowest at each wavevector.", "The phonons' mesh has 6,137 wavevectors, and a listed mode's share of the heat is that of all its equivalent wavevectors together. The modes nearest Γ also stand for the longer waves that the mesh misses, so their shares, and those of the lowest frequencies, depend on the mesh. The four-phonon rates are sampled at random, so the lifetime and share of a mode that is scattered mostly that way can be far off.", "Tunnelling between branches is in the conductivity, and is left out of the shares of the heat and of the medians.", "The grains' walls are taken to scatter every phonon. The values by axis within one grain include tunnelling.", "Wavevectors q are in the reciprocal axes of the conventional cell.", "The remaining notes are on the crystal's structure and ground state.", "A real form can lie above another if it is made at high pressure or temperature. DFT can also misrank two forms, as r²SCAN puts rutile above anatase, and hcp Co above bcc."], "caution": "The crystal's structure or ground state is in some doubt; see the notes after the results.", "structure": {"cell": {"a": 4.506, "c": 4.571}, "sites": [["Li", "1a", 0, 0, 0], ["Ba", "1d", "1/3", "2/3", 0.5], ["As", "1e", "2/3", "1/3", 0]], "relaxed_in": "r²SCAN+rVV10", "starting_structure": "a calculated one from the Materials Project"}, "values": {"conductivity_W_per_m_K": 4.0, "conductivity_by_axis_W_per_m_K": {"a": 3.8, "b": 3.8, "c": 4.3}, "isotopically_pure_conductivity_W_per_m_K": 4.0, "conductivity_in_100_nm_grains_W_per_m_K": 2.9, "conductivity_by_axis_within_one_100_nm_grain_W_per_m_K": {"a": 2.7, "b": 2.7, "c": 3.2}, "frequency_below_which_heat_is_carried_in_100_nm_grains_cm-1": {"50%": 69, "90%": 112}, "percent_of_heat_by_the_lowest_three_branches_in_100_nm_grains": 72, "lattice_thermal_diffusivity_mm2_per_s": 2.8, "isochoric_heat_capacity_MJ_per_m3_K": 1.42, "heat_carriers": {"median_free_path_nm": 20, "median_speed_km_per_s": 2.0, "median_lifetime_ps": 10, "percent_of_heat_capacity_that_carries_half_the_heat": 3.3}, "frequency_below_which_heat_is_carried_cm-1": {"50%": 62, "90%": 109}, "percent_of_heat_by_frequency_cm-1": {"0 to 20": 15, "20 to 40": 14, "40 to 60": 19, "60 to 80": 20, "80 to 100": 16, "100 to 120": 12, "over 120": 4}, "percent_of_heat_by_branch": {"1": 14, "2": 28, "3": 36, "4": 10, "5": 10, "6": 2, "7 to 9": 0}, "modes_that_carry_the_most_heat": [{"branch": 3, "at": "q = (1/19, 0, 0)", "equivalent_wavevectors": 6, "frequency_cm-1": 19, "speed_km_per_s": 4.2, "lifetime_ps": 120, "percent_of_heat": 4.7}, {"branch": 2, "at": "q = (1/19, 0, 1/17)", "equivalent_wavevectors": 12, "frequency_cm-1": 17, "speed_km_per_s": 2.6, "lifetime_ps": 130, "percent_of_heat": 3.6}, {"branch": 3, "at": "q = (0, 0, 1/17)", "equivalent_wavevectors": 2, "frequency_cm-1": 19, "speed_km_per_s": 4.3, "lifetime_ps": 120, "percent_of_heat": 1.8}, {"branch": 3, "at": "q = (1/19, 0, 1/17)", "equivalent_wavevectors": 12, "frequency_cm-1": 24, "speed_km_per_s": 3.8, "lifetime_ps": 28, "percent_of_heat": 1.6}, {"branch": 2, "at": "q = (1/19, 0, 0)", "equivalent_wavevectors": 6, "frequency_cm-1": 11, "speed_km_per_s": 2.5, "lifetime_ps": 100, "percent_of_heat": 1.4}, {"branch": 1, "at": "q = (1/19, 0, 1/17)", "equivalent_wavevectors": 12, "frequency_cm-1": 14, "speed_km_per_s": 2.3, "lifetime_ps": 52, "percent_of_heat": 1.1}, {"branch": 3, "at": "q = (2/19, 1/19, 1/17)", "equivalent_wavevectors": 24, "frequency_cm-1": 49, "speed_km_per_s": 3.5, "lifetime_ps": 14, "percent_of_heat": 1.0}, {"branch": 3, "at": "q = (3/19, 1/19, 1/17)", "equivalent_wavevectors": 24, "frequency_cm-1": 64, "speed_km_per_s": 3.1, "lifetime_ps": 15, "percent_of_heat": 0.8}], "heat_capacity_weighted_anharmonic_linewidth_percent_of_frequency": 1.2, "cubic_forces_at_classical_thermal_displacements_percent_of_harmonic": 18, "four_phonon_percent_of_heat_carrying_phonons_scattering": 15, "tunnelling_percent_of_conductivity": 1}, "ground_state": {"method": "r²SCAN+rVV10", "program": "dft", "energy_above_hull_meV_per_atom": 44, "magnetic_order": "none"}, "notes_on_the_results": {"notes": ["The conductivity would be 24% higher without four-phonon scattering, and 3% lower in the relaxation-time approximation.", "Our own correction for the longest sound waves, which phono3py's mesh samples poorly, gives 6% of the conductivity.", "By the fitted force constants, the lowest optical mode at Γ is 86 cm⁻¹, moving the atoms mostly along c, with 65% of its kinetic energy on As and 35% on Ba; and the lowest mode of the waves that double the cell, at M, is 62 cm⁻¹, moving the atoms mostly along c, with 92% of its kinetic energy on Ba. A mode can be low because its atoms are heavy, so these shares needn't show which atom is held most loosely.", "A separate calculation of its harmonic spectrum, by frozen waves, found no imaginary mode at its own wavevectors.", "The remaining notes are on the crystal's structure and ground state.", "The crystal lies 44 meV per atom above another structure of this formula, one built by analogy with a form of LiBaP, in space group P6_3/mmc.", "At its size, the gap in r²SCAN+rVV10 is typically 20 to 40% too narrow, by our tests, and can be under half the real one."]}, "run_times": {"this_property": ["Drawing of randomly displaced supercells: 1 s on 4 vCPUs (Intel Xeon).", "r²SCAN+rVV10 single point, 42 runs: from 6 s (30 atoms, 8 k-points) to 17 s (30 atoms, 30 k-points) on 16 vCPUs (AMD EPYC), summing to 6.3 min.", "r²SCAN+rVV10 single point, 58 runs: from 13 s (18 atoms, 12 k-points) to 21 s (24 atoms, 12 k-points) on 4 vCPUs (AMD EPYC), summing to 17 min.", "r²SCAN DFPT permittivity and Born charges with their ground state (3 atoms, 7×7×7 k-mesh, further k-points of its own for the field's response): 51 s on 4 vCPUs (AMD EPYC).", "phono3py and FourPhonon, phonon Boltzmann transport with three-phonon scattering and randomly sampled four-phonon processes, after a fit of force constants to given forces (3 atoms, 6,137 three-phonon q-points): 5.0 min on 16 vCPUs (AMD EPYC).", "Together these used 4.2 vCPU-hours."]}}